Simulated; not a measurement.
{"material": "amorphous SiO₂/largely crystalline HfO₂ with an oxide layer of 50% Pr and 50% Zr", "family": "dipole layers between amorphous silica and largely crystalline hafnia", "design": {"dopant": "Zr", "codopant": "Pr", "share": 50}, "added_cations_1e14_per_cm2": {"Pr": 3.63, "Zr": 3.63}, "method": "Learned potentials made this structure. NEP89 quenched the two films, and PET-MAD relaxed them, and then, with every mass set to 25 u, melted the middle of the stack at 5000 K, held it at 3200 K for 4.5 ps, cooled it to 1400 K in 9 ps and then to 100 K, and relaxed it. r²SCAN in our DFT code at 500 eV (PAW, Γ point, dipole correction) then relaxed it for up to 12 steps, towards 0.12 eV/Å. Atoms tagged 0 stayed where the potentials put them, and those tagged 2 moved as one body. The undoped stacks' and crystalline oxides' values were calculated beforehand in our DFT code, with the same PAW files. A threshold shift is the vacuum step of a blank, which is the same stack with a layer of HfO₂, less this stack's. The learned potential is poor for open 4f shells, so it melted La in place of Pr, and only the DFT relaxation tells the two apart. There Pr is trivalent, with its 4f electrons held in the core, so their levels are left out of the gap.", "check_against_measurements": "This method missed its check: for six elements, differences between mean shifts were 0.32 V off, where 0.25 was allowed and predicting no change gives 0.44. That supports a large change's direction, and not its size. The other quantities are unchecked. No measured shift was compared for Pr. No measured shift was compared for Zr.", "limits": "There is no silicon channel, gate metal or fixed charge, and the layer was put at the interface by hand. The potentials have no explicit long-range electrostatics. PET-MAD's energies favour large dipoles more than r²SCAN's do, so it probably exaggerates differences between layers. The slab's free faces can set its gap. The melt's height is fixed by an assumed volume for each oxide, which the added thickness mostly repeats.", "note": "This is one small glass. Its step scatters from glass to glass by 0.6 to 1.2 V, depending on the layer, so only the mean of many is a prediction. A state's shares are as our DFT code divides it among the atoms, and another division would give other shares.", "caution": "Some of these results are doubtful; see the notes after them.", "zero_of_the_shifts": "The blank only adds HfO₂ to HfO₂, which should shift nothing, yet its vacuum step lies 0.26 ± 0.05 V from that of the stack with no layer, for an unknown cause. So the zero of these shifts is unsure by about that much, and those from the blank were mostly more negative than the measured ones.", "threshold_shift_of_all_cells_V": {"mean": -0.477, "standard_error": 0.066, "cells": 127, "mean_from_the_stack_with_no_layer": -0.214}, "r2SCAN": {"vacuum_step_hafnia_less_silica_eV": -0.406, "slab_gap_eV": 4.237, "highest_filled_state_shares": {"Si": 0.03, "O": 0.96, "Hf": 0.0, "Pr": 0.01, "Zr": 0.0}, "lowest_empty_state_shares": {"Si": 0.15, "O": 0.56, "Hf": 0.11, "Pr": 0.03, "Zr": 0.15}, "threshold_shift_V": -0.842, "largest_force_left_eV_per_angstrom": 0.117, "dopants": {"Pr": {"effective_coordination_number": 5.91, "oxygen_bond_angstrom": 2.43, "share_of_its_oxygens_on_Si": 0.55, "share_of_its_oxygens_on_Hf": 0.45}, "Zr": {"effective_coordination_number": 5.44, "oxygen_bond_angstrom": 2.077, "share_of_its_oxygens_on_Si": 0.43, "share_of_its_oxygens_on_Hf": 0.62}}, "Si_O_Si_bridges": 38, "oxygens_on_one_Si": 19, "O_O_bonds": 0}, "structure_from_the_learned_potentials": {"cell_angstrom": [10.5, 10.5, 29.0], "elements": "Si O O O O O O Si O Si O O Si O Si Si O O O O O O O Si O Si Si Si O Si O O Si O Si O O O Si Si O O O O O O Si Si O O O O O O Si Si O O O O O Si Si O O O O Si O Si O Si Hf O O Hf O O Hf Hf Hf O O Hf O O Hf O O O O O O Hf Hf O O Hf O O O O O O O O Hf O O Hf O O Hf Hf O O Hf O O O O O O Hf O Hf O O O Hf O O O Hf Hf Hf Hf O O O O O Hf Hf O O O O Pr Pr O O O O Pr Zr Pr Zr O Zr O Zr O O O O", "tags": "1110101010101110100110010101011000111110100101100001110011010011010000012111122211122211212122121112111211122212212212112221211112122121212122221111111111111111111111", "positions_angstrom": [[1.829, 3.933, 13.402], [4.293, 7.738, 10.23], [1.112, 10.197, 13.972], [4.388, 4.452, 5.977], [2.115, 8.107, 11.765], [7.135, 4.186, 5.91], [1.984, 1.396, 11.5], [8.097, 5.47, 6.286], [0.934, 5.081, 14.224], [2.338, 1.19, 5.722], [6.379, 1.154, 9.709], [5.652, 2.505, 7.355], [5.742, 7.743, 9.548], [8.664, 6.976, 11.386], [6.138, 1.175, 11.33], [0.326, 8.301, 8.346], [7.757, 7.84, 16.504], [5.387, 7.601, 7.955], [7.51, 8.94, 6.888], [7.144, 9.534, 14.436], [7.15, 2.218, 11.972], [2.685, 3.723, 7.689], [7.8, 0.941, 7.479], [0.779, 2.446, 11.092], [9.202, 10.196, 5.333], [8.031, 9.22, 15.733], [0.176, 9.542, 5.664], [10.22, 2.576, 16.6], [9.549, 5.746, 5.585], [3.375, 1.126, 10.773], [9.135, 9.425, 11.761], [5.148, 8.707, 5.693], [6.307, 1.23, 8.126], [0.181, 9.492, 7.278], [2.848, 8.569, 10.425], [1.751, 2.414, 14.127], [9.539, 8.322, 9.328], [6.586, 6.318, 9.978], [7.338, 5.122, 8.98], [5.132, 10.328, 5.949], [6.117, 10.311, 12.198], [1.743, 5.409, 5.749], [5.978, 4.854, 8.191], [1.129, 3.818, 11.914], [0.517, 6.892, 7.556], [3.499, 1.848, 9.325], [7.59, 5.768, 11.349], [0.481, 6.482, 5.982], [0.49, 7.967, 5.197], [2.345, 2.781, 5.264], [3.814, 0.568, 5.404], [7.0, 8.691, 10.027], [1.743, 8.479, 9.198], [9.911, 1.842, 11.598], [2.765, 4.144, 6.119], [6.256, 7.944, 6.624], [8.017, 4.531, 10.322], [6.81, 5.444, 12.634], [8.501, 5.274, 7.861], [4.632, 1.822, 11.531], [6.557, 0.323, 5.286], [7.849, 10.387, 6.217], [2.216, 0.862, 14.328], [3.506, 10.051, 10.518], [1.267, 0.123, 5.092], [1.009, 2.614, 9.45], [5.297, 0.058, 7.575], [2.272, 2.344, 8.435], [1.971, 1.234, 7.305], [5.749, 4.013, 6.801], [7.004, 6.656, 6.006], [8.554, 8.475, 10.623], [10.022, 2.197, 23.473], [4.567, 8.99, 18.075], [5.103, 0.177, 16.034], [0.55, 5.714, 19.717], [9.951, 0.414, 20.105], [3.624, 3.946, 23.899], [2.182, 7.445, 22.378], [4.773, 5.694, 23.466], [3.256, 7.552, 18.682], [7.875, 0.142, 16.625], [4.87, 2.163, 17.601], [10.021, 5.696, 23.481], [6.022, 5.695, 21.881], [6.064, 0.444, 23.847], [0.9, 2.106, 19.773], [1.896, 3.949, 20.131], [8.873, 7.448, 23.908], [4.708, 3.96, 19.697], [8.876, 0.453, 23.908], [1.916, 0.362, 20.33], [8.874, 3.945, 23.903], [4.771, 9.192, 23.471], [0.667, 9.271, 19.755], [0.772, 9.19, 21.896], [0.918, 3.694, 16.666], [8.503, 4.061, 18.413], [2.998, 5.646, 15.933], [0.816, 3.948, 23.846], [9.946, 7.504, 19.799], [7.197, 7.307, 20.203], [9.905, 4.043, 19.811], [3.3, 9.193, 22.084], [1.872, 6.014, 18.171], [8.802, 3.382, 16.462], [8.399, 7.392, 18.432], [8.552, 2.198, 22.084], [0.816, 0.446, 23.846], [7.438, 7.447, 22.374], [4.638, 6.145, 17.96], [3.624, 7.444, 23.898], [10.023, 9.196, 23.483], [5.83, 5.701, 19.764], [8.551, 9.199, 22.097], [3.296, 5.695, 22.082], [6.477, 1.61, 16.379], [0.779, 2.196, 21.89], [7.195, 3.951, 20.195], [7.15, 0.549, 20.291], [0.77, 5.699, 21.894], [3.303, 2.194, 22.089], [6.065, 3.951, 23.846], [5.813, 2.257, 19.755], [3.625, 0.443, 23.902], [5.78, 9.226, 19.807], [4.642, 7.457, 20.143], [5.651, 4.688, 15.451], [1.945, 7.537, 20.246], [7.439, 0.448, 22.38], [4.741, 7.932, 14.604], [8.55, 5.698, 22.093], [6.064, 7.441, 23.842], [1.018, 5.761, 16.145], [7.436, 3.948, 22.374], [3.682, 0.357, 17.674], [4.771, 2.195, 23.478], [7.406, 9.201, 18.675], [6.025, 2.201, 21.896], [4.712, 0.503, 19.572], [0.815, 7.447, 23.856], [6.025, 9.191, 21.889], [2.186, 3.944, 22.373], [2.188, 0.444, 22.375], [3.372, 4.301, 13.282], [7.259, 5.657, 18.262], [9.502, 9.246, 15.046], [3.642, 0.517, 13.676], [8.698, 0.898, 13.214], [5.524, 3.621, 13.327], [2.303, 1.804, 18.32], [2.019, 9.24, 18.071], [0.982, 7.732, 15.641], [10.32, 1.225, 15.747], [0.431, 8.109, 13.177], [0.656, 9.728, 16.228], [3.223, 3.896, 17.852], [4.851, 6.333, 15.858], [6.769, 2.014, 14.556], [8.53, 0.422, 18.721], [9.808, 5.796, 17.827], [5.186, 9.768, 14.072], [9.936, 9.425, 17.937], [2.399, 0.431, 15.96], [7.328, 2.197, 18.299], [10.013, 2.033, 18.183]]}, "structure_after_r2SCAN": {"cell_angstrom": [10.5, 10.5, 29.0], "elements": "Si O O O O O O Si O Si O O Si O Si Si O O O O O O O Si O Si Si Si O Si O O Si O Si O O O Si Si O O O O O O Si Si O O O O O O Si Si O O O O O Si Si O O O O Si O Si O Si Hf O O Hf O O Hf Hf Hf O O Hf O O Hf O O O O O O Hf Hf O O Hf O O O O O O O O Hf O O Hf O O Hf Hf O O Hf O O O O O O Hf O Hf O O O Hf O O O Hf Hf Hf Hf O O O O O Hf Hf O O O O Pr Pr O O O O Pr Zr Pr Zr O Zr O Zr O O O O", "tags": "1110101010101110100110010101011000111110100101100001110011010011010000012111122211122211212122121112111211122212212212112221211112122121212122221111111111111111111111", "positions_angstrom": [[1.813, 4.071, 13.298], [4.28, 7.784, 10.226], [1.112, 10.308, 13.85], [4.388, 4.452, 5.977], [2.064, 8.092, 11.726], [7.135, 4.186, 5.91], [1.977, 1.49, 11.488], [8.097, 5.47, 6.286], [0.876, 5.201, 14.102], [2.338, 1.19, 5.722], [6.385, 1.146, 9.694], [5.652, 2.505, 7.355], [5.723, 7.774, 9.544], [8.629, 7.018, 11.39], [6.127, 1.228, 11.301], [0.326, 8.301, 8.346], [7.863, 7.958, 16.355], [5.387, 7.601, 7.955], [7.51, 8.94, 6.888], [7.086, 9.566, 14.326], [7.131, 2.293, 11.901], [2.685, 3.723, 7.689], [7.8, 0.941, 7.479], [0.762, 2.518, 11.052], [9.202, 10.196, 5.333], [8.023, 9.355, 15.6], [0.176, 9.542, 5.664], [10.177, 2.713, 16.435], [9.549, 5.746, 5.585], [3.362, 1.163, 10.784], [9.113, 9.465, 11.743], [5.148, 8.707, 5.693], [6.307, 1.23, 8.126], [0.181, 9.492, 7.278], [2.819, 8.592, 10.425], [1.749, 2.552, 14.028], [9.538, 8.316, 9.326], [6.561, 6.341, 9.971], [7.335, 5.146, 8.982], [5.132, 10.328, 5.949], [6.068, 10.359, 12.138], [1.743, 5.409, 5.749], [5.978, 4.854, 8.191], [1.111, 3.92, 11.814], [0.517, 6.892, 7.556], [3.496, 1.833, 9.31], [7.561, 5.806, 11.348], [0.481, 6.482, 5.982], [0.49, 7.967, 5.197], [2.345, 2.781, 5.264], [3.814, 0.568, 5.404], [6.993, 8.714, 10.0], [1.749, 8.515, 9.165], [9.905, 1.915, 11.562], [2.765, 4.144, 6.119], [6.256, 7.944, 6.624], [8.013, 4.576, 10.33], [6.769, 5.488, 12.628], [8.501, 5.274, 7.861], [4.631, 1.908, 11.482], [6.557, 0.323, 5.286], [7.849, 10.387, 6.217], [2.2, 0.992, 14.199], [3.458, 10.08, 10.568], [1.267, 0.123, 5.092], [0.996, 2.634, 9.411], [5.297, 0.058, 7.575], [2.272, 2.344, 8.435], [1.971, 1.234, 7.305], [5.749, 4.013, 6.801], [7.004, 6.656, 6.006], [8.541, 8.508, 10.605], [10.005, 2.334, 23.301], [4.54, 9.141, 17.95], [5.067, 0.3, 15.93], [0.537, 5.848, 19.562], [9.923, 0.549, 19.939], [3.607, 4.082, 23.727], [2.165, 7.581, 22.206], [4.756, 5.831, 23.294], [3.247, 7.681, 18.513], [7.819, 0.281, 16.464], [4.806, 2.301, 17.484], [10.004, 5.833, 23.309], [6.005, 5.832, 21.709], [6.047, 0.581, 23.675], [0.856, 2.242, 19.601], [1.883, 4.09, 19.937], [8.856, 7.584, 23.736], [4.695, 4.114, 19.545], [8.859, 0.59, 23.736], [1.9, 0.49, 20.15], [8.857, 4.082, 23.731], [4.754, 9.328, 23.299], [0.656, 9.414, 19.585], [0.755, 9.326, 21.724], [0.885, 3.816, 16.557], [8.481, 4.19, 18.253], [2.918, 5.702, 15.804], [0.798, 4.085, 23.674], [9.943, 7.642, 19.627], [7.181, 7.445, 20.04], [9.893, 4.17, 19.64], [3.283, 9.33, 21.912], [1.846, 6.156, 18.012], [8.774, 3.54, 16.285], [8.393, 7.519, 18.286], [8.534, 2.334, 21.912], [0.799, 0.583, 23.674], [7.42, 7.583, 22.202], [4.616, 6.272, 17.762], [3.607, 7.581, 23.726], [10.006, 9.332, 23.311], [5.815, 5.837, 19.594], [8.534, 9.335, 21.925], [3.279, 5.832, 21.91], [6.409, 1.768, 16.245], [0.762, 2.332, 21.718], [7.185, 4.081, 20.024], [7.127, 0.688, 20.118], [0.753, 5.836, 21.722], [3.286, 2.33, 21.917], [6.048, 4.088, 23.674], [5.784, 2.399, 19.591], [3.608, 0.579, 23.73], [5.766, 9.356, 19.645], [4.626, 7.569, 19.97], [5.519, 4.563, 15.399], [1.94, 7.677, 20.075], [7.422, 0.584, 22.208], [4.666, 8.003, 14.542], [8.532, 5.834, 21.921], [6.047, 7.578, 23.67], [0.937, 5.868, 16.03], [7.418, 4.084, 22.202], [3.643, 0.498, 17.564], [4.754, 2.331, 23.306], [7.388, 9.326, 18.512], [6.008, 2.338, 21.724], [4.691, 0.643, 19.444], [0.798, 7.584, 23.684], [6.008, 9.327, 21.717], [2.169, 4.081, 22.201], [2.171, 0.58, 22.203], [3.354, 4.454, 13.184], [7.244, 5.792, 18.095], [9.467, 9.466, 14.862], [3.638, 0.651, 13.568], [8.682, 0.964, 13.188], [5.491, 3.649, 13.214], [2.241, 1.935, 18.164], [1.994, 9.358, 17.889], [0.876, 7.846, 15.504], [10.263, 1.382, 15.552], [0.343, 8.199, 13.119], [0.642, 9.863, 16.078], [3.167, 4.03, 17.739], [4.771, 6.299, 15.675], [6.727, 2.023, 14.402], [8.5, 0.558, 18.556], [9.794, 5.917, 17.671], [5.136, 9.846, 14.019], [9.921, 9.591, 17.771], [2.362, 0.571, 15.831], [7.296, 2.337, 18.129], [9.958, 2.168, 18.011]]}, "notes_on_the_results": {"known_limit": "Where our DFT code holds a lanthanide's 4f shell in the core, it uses pslibrary's PAW files with an added f projector. That projector was set by agreement with VASP, so a repeat in VASP isn't wholly independent. "}, "run_times": ["melt and quench of 2 cells with the learned potential PET-MAD, 64 runs (166 atoms): 2,256 to 5,454 s each on 4 vCPUs (AMD EPYC, Intel Xeon).", "r²SCAN relaxation in our DFT code, 128 runs (166 atoms): 138 to 1,035 s each on 16 vCPUs (AMD EPYC, Intel Xeon).", "HSE06 single point in our DFT code, 4 runs (166 atoms): 427 to 1,024 s each on 16 vCPUs (AMD EPYC, Intel Xeon)."]}